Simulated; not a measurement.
{"formula": "CaMn6SiO12", "space_group": "I4_1/acd", "property": "magnetic ground state among collinear orders", "method": {"name": "r²SCAN+U (U = 1.7 eV on Mn)", "program": "dft", "known_error": "On oxides and halides with a U in our tests, it told rightly whether a magnet has a net moment or is an antiferromagnet in 158 of 184, missed measured ordered moments by 0.3 μB on average, and gave an order to 10 of 11 that really have none. Its competing phases and elements may have used any of our builds. Put on one zero, their energies agreed within 0.13 meV per atom in nine of ten, but about one magnetic run in fifty ended in another state."}, "notes": ["The moments are spins alone, and a site's is that within a sphere whose radius is about 0.4 of its atom's shortest bond.", "A label such as Mn1 counts that element's sites, in the structure's order.", "In our tests on oxides, the gap in r²SCAN with a U missed measured ones by 0.5 eV on average, and was about as often too wide as too narrow."], "caution": "Some of these results are doubtful; see the notes after them.", "values": {"magnetic_order": "ferromagnetic", "kind_of_order_is_decided_in_this_method": true, "net_moment_μB_per_formula_unit": 24.0, "magnetisation_T": 1.31, "site_moments_μB": {"Mn1": 3.36, "Mn2": 3.41, "Mn3": 3.43, "O1": 0.09, "O3": -0.06}, "list_of_orders": [{"order": "parallel spins", "energy_meV_per_magnetic_atom": 0}, {"order": "spins opposed in none of the Mn1–Mn2 pairs at 3.17 Å, 1/4 of the Mn2–Mn3 pairs at 3.25 Å and 1/4 of the Mn1–Mn3 pairs at 3.27 Å", "energy_meV_per_magnetic_atom": 19.4}, {"order": "spins opposed in half of the Mn1–Mn2 pairs at 3.17 Å, 1/4 of the Mn2–Mn3 pairs at 3.25 Å and 1/4 of the Mn1–Mn3 pairs at 3.27 Å", "energy_meV_per_magnetic_atom": 21}, {"order": "spins opposed in all of the Mn1–Mn2 pairs at 3.17 Å, none of the Mn2–Mn3 pairs at 3.25 Å and all of the Mn1–Mn3 pairs at 3.27 Å", "energy_meV_per_magnetic_atom": 44}]}, "structure": {"origin_choice": 2, "cell": {"a": 9.495, "c": 18.913}, "sites": [["Ca", "8b", 0, 0.25, 0.125], ["Mn", "16c", 0, 0, 0], ["Mn", "16e", 0.0282, 0, 0.25], ["Mn", "16f", 0.2373, 0.4873, 0.125], ["Si", "8a", 0, 0.25, 0.375], ["O", "32g", 0.0818, 0.1376, 0.9247], ["O", "32g", 0.1161, 0.0958, 0.698], ["O", "32g", 0.1416, 0.0798, 0.0566]], "relaxed_in": "r²SCAN+U (U = 1.7 eV on Mn)", "starting_structure": "a measured one from the Crystallography Open Database"}, "ground_state": {"method": "r²SCAN+U", "program": "dft", "energy_above_hull_meV_per_atom": 0}, "notes_on_the_results": {"notes": ["By their coarse meshes of k-points, the list's energies can be several meV off.", "This is the lowest state found from 13 collinear starts. The list's distances and energies, per Mn, are from rougher runs with fewer k-points, on the structure relaxed from parallel spins. With the two compared states relaxed and with the full k-points, the best other state of short period (spins opposed in half of the Mn1–Mn2 pairs at 3.17 Å, 1/4 of Mn2–Mn3 at 3.25 Å and 1/4 of Mn1–Mn3 at 3.27 Å) lies 19.2 meV per Mn higher. An order that turns over less often, as with two layers up and two down, or unevenly, as with one spin in four, lies closer to parallel spins, at +15.8 meV per Mn with the full k-points, but isn't counted as the best other state. The gap depends on the magnetic order: on the k-points of the final runs in r²SCAN+U, an order with opposed spins at +19.2 meV per Mn has a gap about 0.4 eV wider than the given order's. The list leaves out further states, from +27 up.", "The electrons with a U may settle in several states, and this is the lowest that a search found in this cell."]}}